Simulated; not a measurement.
{"formula": "BaSr2MgSi2O8", "space_group": "P-3m1", "property": "point defect", "of": {"defect": "interstitial H"}, "method": {"name": "r²SCAN supercell at one k-point, searched from several starting structures in PBEsol, corrected for its size, and set against HSE06's band edges", "program": "VASP 6.6.1, with our DFT code for the band edges and the permittivity, and pydefect 0.10.1 for the correction", "known_error": "Hydrogen's levels were 0.07 eV from measured ones on average in eight semiconductors, though in wide gaps it came out deep where a shallow state is also seen; formation energies were 0.5 eV off for Schottky and Frenkel pairs, nearly all in halides, and a like calculation of neutral oxygen vacancies was 0.8 eV off."}, "notes": ["Charges from +1 to −1 were calculated, in a supercell of 84 atoms whose images lie 9.5 Å apart. There, at one mean-value k-point, away from Γ, VASP relaxed eleven defect structures with PBEsol, and then, with r²SCAN, the best at each charge that the defect held. A relaxation stops, often at its first step in the second functional, once it is predicted to gain under 4 meV more in the first or 8 meV in the second, and that gain is counted. One that runs out of steps may have up to 50 meV left. The size correction (after Kumagai and Oba) uses a static permittivity of 9.8 to 18.4 by axis.", "Only its likeliest places were calculated, so a lower one may have been missed. Only the nearest neighbours are listed, so longer bonds may be left out. HSE06 often makes so wide a gap too narrow, by a few tenths of an eV or, in the widest, by over 2 eV, so levels may lie further from one edge or both than is given, and one just inside the true gap may be missed. The edges' error also passes into the formation energies of charged states, and of those with a shallow or localised carrier.", "The remaining notes are on the crystal's structure and ground state.", "The gap in r²SCAN is typically 20 to 30% too narrow, by our tests."], "structure": {"cell": {"a": 5.495, "c": 7.02}, "sites": [["Ba", "1a", 0, 0, 0], ["Sr", "2d", "1/3", "2/3", 0.3381], ["Mg", "1b", 0, 0, 0.5], ["Si", "2d", "1/3", "2/3", 0.7706], ["O", "2d", "1/3", "2/3", 0.9988], ["O", "6i", 0.1751, 0.8249, 0.6771]], "relaxed_in": "r²SCAN", "starting_structure": "a calculated one from the Materials Project"}, "values": {"host_band_gap_eV": 6.66, "stable_charges": [1, -1], "transition_levels": [{"charges": "+1/-1", "above_valence_band_eV": 4.44, "below_conduction_band_eV": 2.22}], "formation_energy_with_fermi_level_at_valence_band_top_eV": {"+1": -2.18, "-1": 6.71}, "formation_energy_with_fermi_level_in_mid_gap_eV": 1.15, "growth_for_these_energies": {"favours_the_defect": "most", "chemical_potentials_from_elements_at_0_K_eV": {"H": -0.71}, "in_equilibrium_with": ["H₂ gas at 1000 K and 1 bar"]}}, "ground_state": {"method": "r²SCAN", "program": "our DFT code", "energy_above_hull_meV_per_atom": 0, "magnetic_order": "none"}, "notes_on_the_results": {"notes": ["Aligned by the mean electrostatic potential, HSE06's valence-band top lies 0.80 eV below r²SCAN's, and its conduction-band bottom 0.13 eV above r²SCAN's, whose gap is 5.74 eV with the supercell's settings. Unless it is said below, a deep level stays put while those edges move, so its depth changes by that edge's shift.", "The level (+1/−1) takes more than one electron at once (negative U), and there the charge 0 lies 1.22 eV higher.", "At a charge of +1, it has 1 O at 1.11 Å. At a charge of −1, it has 1 Si at 1.62 Å and 1 Sr at 2.26 Å.", "With the Fermi level at the valence-band top, the formation energy is 3.48 eV at a charge of 0. By these runs that charge is never stable.", "H₂ is taken as no richer than at 1000 K and 1 bar, and all else is at 0 K. Steam and hydrogen's other gaseous compounds are counted only as solids at 0 K, so in a crystal that hydrogen reduces easily the true formation energy is higher. With the Fermi level less than 2.18 eV above the valence-band top its energy is below zero, so it would form until it had pushed the Fermi level back."]}, "run_times": {"this_property": ["Our DFT code, r²SCAN single point (14 atoms, 72 k-points): 6 s on 4 vCPUs (AMD EPYC).", "Our DFT code, HSE06 single point (14 atoms, 36 k-points): 16 s on 16 vCPUs (AMD EPYC).", "Our DFT code, r²SCAN single point with band energies (14 atoms, 108 k-points, bands at 4 k-points): 10 s on 4 vCPUs (AMD EPYC).", "Our DFT code, r²SCAN DFPT Γ-point phonons, permittivity and Born charges with their ground state (14 atoms, 72 k-points, further k-points of its own for the field's response): 21 s on 16 vCPUs (AMD EPYC).", "pydefect, finite-size charge corrections, 11 runs: 2 to 3 s each on 4 vCPUs, summing to 24 s.", "Its runs, timed or not, include those on the perfect crystal, and any on an element, but not those behind its hull of competing phases."]}}